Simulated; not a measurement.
{"formula": "ZrFePt2", "space_group": "P4/mmm", "property": "magnetocrystalline anisotropy and orbital moments", "method": {"name": "r²SCAN with spin–orbit coupling, in the projected form, by second variation, summed by tetrahedra", "program": "dft", "known_error": "On 20 ferromagnetic metals in our tests, given their measured structures and orders, it had the measured easy direction for 16 and the anisotropy constant within a factor of two for 10, but another order can reverse its sign. r²SCAN has no unique form for spins that can tilt. On 60 random magnets with small cells, in the DFT code but with smearing, older PAW data and coarser k-meshes, the spin–orbit part in its multicollinear form, which we trust less, differed from the projected form's by a median of 21%, and had the other sign for 6. In the projected form, second variation came within 10% of self-consistent runs for 56 of the 58 of those that had both."}, "notes": ["The anisotropy field is 2K/M, the magnetic hardness is √(K/μ₀M²), and the bound on the energy product is for a coercivity as large as that field.", "With so heavy an element, second variation can be a third off a self-consistent result.", "The anisotropy is for 0 K, and includes the dipolar energy. We haven't tested the orbital moments against measurements.", "The remaining notes are on the crystal's structure and ground state.", "r²SCAN puts the magnetic metals Cr, Fe and Co too low in energy beside many of their compounds, so one that has been made can seem unstable, most of all where that element is among its competing phases.", "r²SCAN can give a metal moments that are too large, or that the real one lacks, and can choose the wrong order."], "structure": {"cell": {"a": 3.97, "c": 3.977}, "sites": [["Zr", "1a", 0, 0, 0], ["Fe", "1c", 0.5, 0.5, 0], ["Pt", "2e", 0, 0.5, 0.5]], "relaxed_in": "r²SCAN", "starting_structure": "a calculated one from the Alexandria database"}, "values": {"anisotropy_constant_MJ_per_m3": 1.73, "anisotropy_energy_meV_per_magnetic_atom": 0.67, "easy_axis": "c", "direction_is_clear_of_the_k_point_error": true, "anisotropy_field_T": 11, "magnetic_hardness_parameter": 3.87, "bound_on_the_energy_product_kJ_per_m3": 29, "spin_magnetisation_T": 0.38, "orbital_moments_μB": {"spins along c": {"Zr": -0.009, "Fe": 0.065, "Pt": 0.018}, "spins along a": {"Zr": -0.017, "Fe": 0.053, "Pt": 0.018}}}, "ground_state": {"method": "r²SCAN", "program": "dft", "energy_above_hull_meV_per_atom": 95, "magnetic_order": "ferromagnetic"}, "notes_on_the_results": {"notes": ["Spin–orbit coupling is added to the collinear state by second variation. In r²SCAN the spin moments within atomic spheres are Zr −0.37, Fe 2.72, Pt 0.05 μB. The magnetic atoms are taken to be those of Fe.", "The easy axis is c. Spins at right angles to it, along a, cost 0.67 meV per magnetic atom more, so K = 1.73 MJ/m³, to within about 0.08 from the k-points and how they are summed.", "In meV per magnetic atom, the energy along a less that along c is made of +0.62 from spin–orbit coupling in second variation with smearing, +0.03 from removing the smearing and +0.02 from the dipolar fields between the atoms (without a sample's shape). Half the change in each element's spin–orbit energy is Zr −0.11, Fe +0.24, Pt +0.29. That splits what two elements cause together equally between them, and would add up to the first part if second order were exact.", "Orbital moments are means over a site's atoms, projected on orthogonalised (Löwdin) atomic orbitals, in second variation, and positive where parallel to the atom's spin.", "The dipolar part is summed over the spin density of the run without spin–orbit coupling. It leaves out each atom's field on itself, taking an atom to be all the points that lie nearest to it.", "In its projected form, r²SCAN sees the spin density only along the direction that is being tested, so a tilt of the spins away from that direction has no exchange field.", "The finest k-mesh has 18,522 points. The directions' energies are summed on it by tetrahedra, which have no smearing but converge more slowly with the k-mesh. The density, the spin and orbital moments and the elements' shares have a Gaussian smearing of 0.1 eV. The PAW data and the cutoff, of 627 eV, are the defaults of the DFT code."]}, "run_times": {"this_property": ["r²SCAN single point (4 atoms, 686 k-points, spin-polarised): 8 s on 4 vCPUs (Intel Xeon).", "NumPy and SciPy, dipolar sum over the spin density: 1 s on 4 vCPUs (Intel Xeon).", "r²SCAN single point with force-theorem magnetic anisotropy, continued from the converged state, 2 runs (4 atoms, 686 k-points, spin-polarised): 63 s (5,488-point k-mesh for the non-self-consistent bands) and 2.1 min (18,522-point k-mesh for the non-self-consistent bands) on 4 vCPUs (Intel Xeon).", "Together these used 13 vCPU-minutes."]}}